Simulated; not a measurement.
{"formula": "Sc3Cu4Si4", "space_group": "Immm", "property": "orbital make-up of the electronic states", "method": {"name": "r²SCAN, with Löwdin's projections of the states", "program": "our DFT code", "known_error": "In our tests on 61 crystals, our DFT code and VASP agreed within 0.05 eV on a centre and 1 point on a share nine times in ten, but another choice of orbitals often changes a share by 10 to 60% of itself, and typically moves a centre by 0.1 eV, or by 0.3 for an early metal's d and 0.7 for a metal's p."}, "notes": ["Our DFT code projects the states on free atoms' orbitals, made orthogonal by Löwdin's method, and our own script averages over energy, so counts and shares are approximate.", "A shell's centre is the mean energy of the middle 80% of its filled states, over all its element's atoms, and its marks are the means around their 10% and 90% points. Its count includes its share of the bonds, so a formally empty shell has one too.", "Energies are from the Fermi level, and states are counted down to −12 eV, or −17 for Sc 3d and Si 3p. A shell may have gaps between its marks, so its centre is a mean and needn't be a level. Weight in a distant band can pull a mark far out, and the centre too.", "Densities of states are of both spins, and are converged to about 5%, except beside narrow peaks and in dips. Those at the Fermi level are averaged over about 0.1 eV, so beside a steep edge they take in its tail.", "The rest of the states lies in shells that aren't named, such as most elements' outer s, or in no orbital, as between the atoms. Most metals' empty p shells aren't projected on, so their neighbours' counts and shares take in part of that weight.", "The d shell of Sc is wide enough to take in part of the neighbours' states, so its weight in the filled states and at the Fermi level can be too high."], "structure": {"cell": {"a": 3.942, "b": 6.388, "c": 13.025}, "sites": [["Sc", "2a", 0, 0, 0], ["Sc", "4j", 0.5, 0, 0.3734], ["Cu", "8l", 0, 0.306, 0.3282], ["Si", "4h", 0, 0.187, 0.5], ["Si", "4i", 0, 0, 0.2167]], "relaxed_in": "r²SCAN", "starting_structure": "a calculated one from the Materials Project"}, "values": {"filled_shells": {"Sc 3d": {"electrons_per_atom": 2.0, "centre_eV": -2.29, "lower_mark_eV": -6.7, "upper_mark_eV": -0.4}, "Cu 3d": {"electrons_per_atom": 9.7, "centre_eV": -3.84, "lower_mark_eV": -4.9, "upper_mark_eV": -2.6}, "Si 3p": {"electrons_per_atom": 3.4, "centre_eV": -3.36, "lower_mark_eV": -6.4, "upper_mark_eV": -0.9}}, "states_at_the_fermi_level_per_eV_per_atom": 0.2, "mean_states_per_eV_per_atom_in_ranges_from_the_fermi_level": {"−1.5 to 0 eV": 0.45, "−0.3 to 0 eV": 0.26, "0 to 0.3 eV": 0.17, "0 to 1.5 eV": 0.36}, "shares_at_the_fermi_level_percent": {"Sc 3d": 50, "Si 3p": 26, "Cu 3d": 13, "the rest": 10}, "states_at_the_fermi_level_per_eV_per_atom_of_its_element": {"Sc 3d": 0.36, "Cu 3d": 0.073, "Si 3p": 0.14}}, "ground_state": {"method": "r²SCAN", "program": "our DFT code", "energy_above_hull_meV_per_atom": 0, "magnetic_order": "none"}, "notes_on_the_results": {"notes": ["Within 1.5 eV of the Fermi level the density of states, per eV and atom and averaged over about 0.1 eV, is highest (0.62) at −1.00 eV. Within 1.5 eV of the Fermi level it is lowest (0.17) at +0.15 eV."]}, "run_times": {"this_property": ["Our DFT code, r²SCAN single point with density of states (11 atoms, 10×10×10 k-mesh, 17×17×17 k-mesh for the density of states): 32 s on 16 vCPUs (AMD EPYC)."]}}